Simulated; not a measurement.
{"formula": "CoF2", "space_group": "Pbcn", "property": "magnetic ordering temperature, exchange couplings and magnons", "method": {"name": "r²SCAN+U (U = 2.3 eV on Co) fit to collinear orders' energies, with a classical Monte Carlo", "program": "The DFT code and UppASD 6.0.2", "known_error": "On oxides and fluorides with a U it was mostly too low, and came within a quarter of the measured ordering temperature for 7 of 9 in our first test but only 1 of 11 in a second, where it gave 0.1 to 2 times the measured one, and it was far too high for a ferromagnetic iodide."}, "notes": ["The couplings are from the energies of collinear orders, with the relaxed crystal held. 24 runs were made, in cells of up to 24 atoms. The k-meshes have 36 to 72 points.", "The magnons are from linear spin-wave theory without anisotropy.", "The Curie–Weiss temperature is much rougher than an ordering temperature, and can have the wrong sign where couplings compete.", "A coupling's neighbours are the number of such pairs that an atom of its first site has, on average.", "With the same couplings, quantum spins S would have mean-field and Curie–Weiss temperatures (S + 1)/S times as large as these classical ones.", "With a U the couplings and magnons may still be too strong. Classical spins order too low, which can hide that in the temperature.", "The remaining notes are on the crystal's structure and ground state.", "In our tests on five chlorides and bromides, the gap in r²SCAN with a U was up to 1.5 eV too narrow. We have tested no fluoride, whose gap may be several eV too narrow.", "r²SCAN+U can choose the wrong magnetic order, or give one to a crystal that really has none."], "caution": "The crystal's structure or ground state is in some doubt; see the notes after the results.", "structure": {"cell": {"a": 4.527, "b": 5.775, "c": 5.301}, "sites": [["Co", "4c", 0, 0.1446, 0.25], ["F", "8d", 0.2316, 0.1199, 0.5829]], "relaxed_in": "r²SCAN+U (U = 2.3 eV on Co)", "starting_structure": "a calculated one from the Alexandria database"}, "values": {"neel_temperature_K": 44, "mean_field_temperature_K": 58, "curie_weiss_temperature_K": -52, "model_keeps_the_order": true, "magnon_bandwidth_meV": 11, "fastest_magnon_speed_km_per_s": 3.0, "mean_spins_with_what_they_induce_μB": {"Co": 3.0}, "chief_couplings": [{"pair": "Co–Co", "distance_Å": 3.13, "neighbours": 2, "spins": "parallel", "J_meV": 0.67}, {"pair": "Co–Co", "distance_Å": 3.67, "neighbours": 4, "spins": "opposed", "J_meV": -1.69}, {"pair": "Co–Co", "distance_Å": 3.69, "neighbours": 4, "spins": "opposed", "J_meV": -1.87}, {"pair": "Co–Co", "distance_Å": 4.53, "neighbours": 2, "spins": "parallel", "J_meV": -0.03}, {"pair": "Co–Co", "distance_Å": 4.89, "neighbours": 2, "spins": "parallel", "J_meV": 0.01}, {"pair": "Co–Co", "distance_Å": 5.51, "neighbours": 2, "spins": "parallel", "J_meV": -0.02}, {"pair": "Co–Co", "distance_Å": 5.74, "neighbours": 4, "spins": "opposed", "J_meV": 0.01}, {"pair": "Co–Co", "distance_Å": 5.78, "neighbours": 2, "spins": "parallel", "J_meV": -0.05}, {"pair": "Co–Co", "distance_Å": 6.45, "neighbours": 4, "spins": "opposed", "J_meV": -0.01}, {"pair": "Co–Co", "distance_Å": 6.66, "neighbours": 2, "spins": "parallel", "J_meV": -0.16}, {"pair": "Co–Co", "distance_Å": 6.97, "neighbours": 2, "spins": "parallel", "J_meV": -0.05}, {"pair": "Co–Co", "distance_Å": 7.34, "neighbours": 4, "spins": "parallel", "J_meV": 0.0}]}, "measured": ["Measured on CoF2 (tetragonal, P42/mnm): Curie-Weiss temperature -50 K.", "Measured on CoF2 (rutile, P42/mnm): Curie-Weiss temperature -52.7 K (magnetic susceptibility).", "Measured on CoF2 (rutile, P42/mnm): Néel temperature 40 K (weighted mean of several measurement methods).", "Measured on CoF2 (rutile, P42/mnm): Néel temperature 37 K.", "Measured on CoF2 (rutile, P42/mnm): Néel temperature 38 K (approximate)."], "ground_state": {"method": "r²SCAN+U", "program": "dft", "energy_above_hull_meV_per_atom": 14, "magnetic_order": "antiferromagnetic"}, "notes_on_the_results": {"notes": ["They are fitted to E = −Σ J e·e over pairs of unit vectors, so a positive J favours parallel spins. There are 13 couplings, out to 7.3 Å, which take in those of longer bonds. Of the couplings, 1 is too small to tell from none, and taken as none. The fit has no separate term for 4 bonds within that reach, the shortest at 5.51 Å, so their couplings are either missing or taken in by others. The fit misses the energies by 0.00 meV per spin, where those energies span 14 meV per spin.", "All of one atom's couplings add up to: Co +15.0 meV. In such a sum each counts as positive where it favours this order. In the model, parallel spins lie 14 meV per spin above this order, with the structure held.", "In the model this order is stable against every small turn, so no spiral, canting or other order lies lower.", "The remaining notes are on the crystal's structure and ground state.", "The crystal lies 14 meV per atom above another structure of this formula, a measured one (COD 2103614) in space group P4_2/mnm."]}, "run_times": {"this_property": ["r²SCAN+U single point, 18 runs (spin-polarised): from 12 s (12 atoms, 72 k-points) to 32 s (24 atoms, 36 k-points) on 4 vCPUs (AMD EPYC), summing to 6.8 min.", "r²SCAN+U single point, 6 runs (24 atoms, spin-polarised): from 9 s to 12 s (both of those: 45 k-points) on 16 vCPUs (AMD EPYC), summing to 60 s.", "UppASD, classical Heisenberg Monte Carlo temperature scan with the model's ground state and spin waves (4 spins and 68 couplings per cell, supercells of some thousands of spins): 20 s on 16 vCPUs (AMD EPYC).", "Together these used 48 vCPU-minutes."]}}